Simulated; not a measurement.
{"series": "Guests in place of Al at the coincidence interface of Al-terminated θ-CuAl2(001) with hcp Co(0001)", "what_changes": "the guest", "about": "These values are gathered from the members' own records, and the series may have further members that aren't given here. A pair of members is compared in the methods that have both. The methods disagree on it if two put it in opposite orders, each by more than any stated margin, and it's otherwise too close to tell if one is within that margin. Signs are counted likewise. A percentage is null where the mean size is within the margin. Agreement between methods doesn't show that they're right.", "quantities": [{"quantity": "segregation energy, in eV: the guest's lowest form at the interface less its lowest in the bulk, so negative where it's bound", "methods_and_checks": ["A guest is kept to its named sort of site, in the bulk too, though it may prefer another. In our tests on 6 cases at interfaces, twice the area moved the lowest segregation energy by 0.04 eV on average (8% of the mean size, and at most 0.11 eV), and the change in the work of separation by 0.07 eV on average (8% of the mean size, and at most 0.18 eV). Harder searches on other potentials found a form over 0.05 eV lower, in the bulk or at the interface, in none of 20 random cases, and on the faces in 4 of 20. None of those tests had a compound wire or SiO2. Too few measurements could be compared to pass or fail our segregation energies at interfaces. Against the only one, a loosely measured enthalpy at Al's interface with Al₂O₃, r²SCAN bound the guest too weakly, by 57% of the measured size."], "members": [{"member": "Si in place of Al"}, {"member": "S in place of Al"}, {"member": "Cl in place of Al"}, {"member": "Mn in place of Al"}, {"member": "Cu in place of Al"}]}, {"quantity": "change in the ideal work of separation, in eV for each guest, when the interface is parted into two free faces, with the guest on the face of the wire", "methods_and_checks": ["A guest is kept to its named sort of site, in the bulk too, though it may prefer another. In our tests on 6 cases at interfaces, twice the area moved the lowest segregation energy by 0.04 eV on average (8% of the mean size, and at most 0.11 eV), and the change in the work of separation by 0.07 eV on average (8% of the mean size, and at most 0.18 eV). Harder searches on other potentials found a form over 0.05 eV lower, in the bulk or at the interface, in none of 20 random cases, and on the faces in 4 of 20. None of those tests had a compound wire or SiO2. This sort missed its lab check, of the sign of a guest's effect on adhesion. With the guest in the lowest form that counted on either face, r²SCAN (in some cases r²SCAN+rVV10) had the right sign in 12 of 13 cases where it lowers a measured adhesion, and in 6 of 11 where it raises one (3 of 11 before we found values on oxides' faces unsound, and stopped counting them). With the guest kept on the wire's face those were 9 of 13 and 9 of 11. Most of the measurements are loose, and a bare face can be far more reactive than a real one."], "members": [{"member": "Si in place of Al"}, {"member": "S in place of Al"}, {"member": "Cl in place of Al"}, {"member": "Cu in place of Al"}]}, {"quantity": "change in the ideal work of separation, in eV for each guest, when the interface is parted into two free faces, with the guest on the face of the other material", "methods_and_checks": ["A guest is kept to its named sort of site, in the bulk too, though it may prefer another. In our tests on 6 cases at interfaces, twice the area moved the lowest segregation energy by 0.04 eV on average (8% of the mean size, and at most 0.11 eV), and the change in the work of separation by 0.07 eV on average (8% of the mean size, and at most 0.18 eV). Harder searches on other potentials found a form over 0.05 eV lower, in the bulk or at the interface, in none of 20 random cases, and on the faces in 4 of 20. None of those tests had a compound wire or SiO2. This sort missed its lab check, of the sign of a guest's effect on adhesion. With the guest in the lowest form that counted on either face, r²SCAN (in some cases r²SCAN+rVV10) had the right sign in 12 of 13 cases where it lowers a measured adhesion, and in 6 of 11 where it raises one (3 of 11 before we found values on oxides' faces unsound, and stopped counting them). With the guest kept on the wire's face those were 9 of 13 and 9 of 11. Most of the measurements are loose, and a bare face can be far more reactive than a real one."], "members": [{"member": "Si in place of Al"}, {"member": "S in place of Al"}]}]}